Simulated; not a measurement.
{"series": "N at the O vacancy of bixbyite In₂O₃ in a stack of amorphous Al₂O₃ on bixbyite In₂O₃(001), by its depth at interface 1, bixbyite In₂O₃(001) under amorphous Al₂O₃", "what_changes": "its depth, and with it the local bonds and strain, which differ from site to site", "about": "These values are gathered from the members' own records, and the series may have further members that aren't given here. A pair of members is compared in the methods that have both. The methods disagree on it if two put it in opposite orders, each by more than any stated margin, and it's otherwise too close to tell if one is within that margin. Signs are counted likewise. A percentage is null where the mean size is within the margin. Agreement between methods doesn't show that they're right.", "quantities": [{"quantity": "the binding energy against the free atoms or radicals, in eV, with the Fermi level at mid-gap in bixbyite In₂O₃", "methods_and_checks": ["Plane-wave PAW DFT, with waves that fade out about a cutoff of 510 eV and end at 561, the one k-point (¼, ¼, ¼) and 0.01 eV of Gaussian smearing. The meta-GGA r²SCAN and the screened hybrid HSE06 each relaxed all the atoms, at a fixed lattice. The learned potential PET-MAD proposed the forms. Each defect is in its lowest held charge, and a group such as OH is whole unless a note says otherwise. A layer's band edges are calculated apart, in the same functional on a k-mesh, and lined up by the potential at its inner atoms. They are the bulk material's, and lack a thin layer's confinement, though a monolayer's are those of the lone sheet. A crystal's have r²SCAN's shift from spin–orbit coupling, which nothing else has, and a glass's lie in the tails of its bands. Against 10 measured activation energies of H₂'s reaction with dangling bonds and of the H's loss, with zero-point terms, HSE06 was 0.35 eV off on average (16% of their size). That missed our marks, but beat predicting no change between like cases. The others' mean misses were: HISS 0.36 eV (17%), r²SCAN 0.39 eV (18%). At the Si and Ge of a channel, its barriers counted from H₂ in the gas were on average 0.33 eV too low (21%), and its energies to free an H atom 0.48 eV too high (18%). Some of the measured barriers count from H₂ dissolved in the oxide, which could move that first error by 0.1 eV (6%) either way. Those are all in Si, SiGe, SiC or SiO₂, and no other material's, passivant's or step's energy was checked. r²SCAN's anharmonic X–H stretches were on average 2.6% from 12 measured ones, some of them on free surfaces. That failed our check, as it did no better between like cases than predicting no change. Against 10 measured levels of dangling bonds at Si and SiC under SiO₂, HSE06 was 0.58 eV off on average (28% of the gap). That failed our check, as it did no better between like cases than predicting no change. On Si its +1/0 levels were on average 0.31 eV too low (28%), and its 0/−1 levels 0.13 eV too high (12%). On SiC those of a C adatom over a second-layer C, which may not be the measured centre, were 2.01 eV too high (62%). Against 46 measured levels of main-group defects in bulk crystals, placed in the middle of such stacks' channels, HSE06 gave a value for 43, and was 0.13 eV off on average (7% of the gap). That missed our marks, but beat predicting no change between like cases. Against 24 measured levels of transition metals placed likewise, HSE06 was 0.18 eV off on average (13% of the gap). That passed our check. Against 9 measured levels in insulators, which are less surely assigned, HSE06 gave a value for 7, and was 0.54 eV off on average (8% of the insulator's calculated gap), mostly too low. That missed our marks, but beat predicting no change between like cases. Against 36 measured valence offsets at insulators, HSE06 was 0.73 eV off on average (36% of their size), mostly too low. That missed our marks, but beat predicting no change between like cases. HSE06's isotropic hyperfine couplings were a median of 22% from 9 measured ones. That missed our marks, but beat predicting no change between like cases. On amorphous Al₂O₃ on bixbyite In₂O₃(001): The disorder of so small a cell leaves a built-in field of about 0.5 V/nm in the film, in HSE06, which shifts its levels with depth."], "members": [{"member": "at a depth of 0.0 Å (O172, which was bonded to two In and one Al)", "note": "At mid-gap HSE06 has the charge +2 when bare, and +5 with the passivant. In HSE06's charge +5 and +4 the passivated vacancy has moved or spread, by the test that the bare one has. Such a charge's energies and levels include that rearrangement. With the passivant: In HSE06 these atoms have left their sites in the clean stack, by up to 3.2 Å: in charge +5 and +4, N231, O203, O206 and O216; in charge +3, +2 and +1, O203 and O206. The energies and levels of such a charge include that rearrangement. With the passivant: In charge +4 the atoms ended in different forms in HSE06 and r²SCAN, so part of their difference is one of structure. With the passivant: In HSE06's charge +5, +4, +2 and +1 the stack has rebonded well beyond the defect, and an atom over 5 Å away has moved by over 1 Å. Its energy and levels include that rearrangement. With the passivant: r²SCAN's charge +4 is NO with another O on the vacant site, the moved form that the other functionals leave out and that HSE06 puts 1.26 eV lower (48% of the gap). So r²SCAN's levels and energies with that charge don't compare with theirs.", "r²SCAN": 3.91}, {"member": "at a depth of 2.4 Å (O100, which was bonded to four In)", "note": "At mid-gap HSE06 has the charge +2 when bare, and +5 with the passivant. In HSE06's charge +5 and +4 the passivated vacancy has moved or spread, by the test that the bare one has. Such a charge's energies and levels include that rearrangement. With the passivant: In HSE06 these atoms have left their sites in the clean stack, by up to 2.9 Å: in charge +5, N231, O117 and O206; in charge +4, N231 and O117; in charge +3 and +2, N231. The energies and levels of such a charge include that rearrangement. ", "r²SCAN": 1.87}, {"member": "at a depth of 4.7 Å (O83, which was bonded to four In)", "note": "At mid-gap HSE06 has the charge +2 when bare, and +4 with the passivant. In HSE06's charge +5 the passivant has left the vacancy's neighbours, and bonds only to O88 and O68. The vacancy has itself moved or spread, so that charge's energies and levels include a rearrangement, which the bare defect's may lack. With the passivant: In HSE06 these atoms have left their sites in the clean stack, by up to 3.3 Å: in charge +5 and +4, O86. The energies and levels of such a charge include that rearrangement. With the passivant: In charge +3 and +2 the atoms ended in different forms in HSE06 and r²SCAN, so part of their difference is one of structure. ", "HISS": 1.78, "r²SCAN": 1.96}, {"member": "at a depth of 7.3 Å (O53, which was bonded to four In)", "note": "At mid-gap HSE06 has the charge +2 when bare, and +2 with the passivant. With the passivant: In r²SCAN the search found a lower electronic state for charge +5, whose energy is given without a relaxation of its own. With the passivant: In HSE06 these atoms have left their sites in the clean stack, by up to 2.9 Å: in charge +5, +4 and +3, O75. The energies and levels of such a charge include that rearrangement. With the passivant: In HSE06 the far atoms' potential fits the model of charge +5 and +4 poorly, so its correction is less sure. "}]}, {"quantity": "the energy that passivation takes up, in eV, with atoms exchanged with their elements and the Fermi level at mid-gap in bixbyite In₂O₃", "methods_and_checks": ["Plane-wave PAW DFT, with waves that fade out about a cutoff of 510 eV and end at 561, the one k-point (¼, ¼, ¼) and 0.01 eV of Gaussian smearing. The meta-GGA r²SCAN and the screened hybrid HSE06 each relaxed all the atoms, at a fixed lattice. The learned potential PET-MAD proposed the forms. Each defect is in its lowest held charge, and a group such as OH is whole unless a note says otherwise. A layer's band edges are calculated apart, in the same functional on a k-mesh, and lined up by the potential at its inner atoms. They are the bulk material's, and lack a thin layer's confinement, though a monolayer's are those of the lone sheet. A crystal's have r²SCAN's shift from spin–orbit coupling, which nothing else has, and a glass's lie in the tails of its bands. Against 10 measured activation energies of H₂'s reaction with dangling bonds and of the H's loss, with zero-point terms, HSE06 was 0.35 eV off on average (16% of their size). That missed our marks, but beat predicting no change between like cases. The others' mean misses were: HISS 0.36 eV (17%), r²SCAN 0.39 eV (18%). At the Si and Ge of a channel, its barriers counted from H₂ in the gas were on average 0.33 eV too low (21%), and its energies to free an H atom 0.48 eV too high (18%). Some of the measured barriers count from H₂ dissolved in the oxide, which could move that first error by 0.1 eV (6%) either way. Those are all in Si, SiGe, SiC or SiO₂, and no other material's, passivant's or step's energy was checked. r²SCAN's anharmonic X–H stretches were on average 2.6% from 12 measured ones, some of them on free surfaces. That failed our check, as it did no better between like cases than predicting no change. Against 10 measured levels of dangling bonds at Si and SiC under SiO₂, HSE06 was 0.58 eV off on average (28% of the gap). That failed our check, as it did no better between like cases than predicting no change. On Si its +1/0 levels were on average 0.31 eV too low (28%), and its 0/−1 levels 0.13 eV too high (12%). On SiC those of a C adatom over a second-layer C, which may not be the measured centre, were 2.01 eV too high (62%). Against 46 measured levels of main-group defects in bulk crystals, placed in the middle of such stacks' channels, HSE06 gave a value for 43, and was 0.13 eV off on average (7% of the gap). That missed our marks, but beat predicting no change between like cases. Against 24 measured levels of transition metals placed likewise, HSE06 was 0.18 eV off on average (13% of the gap). That passed our check. Against 9 measured levels in insulators, which are less surely assigned, HSE06 gave a value for 7, and was 0.54 eV off on average (8% of the insulator's calculated gap), mostly too low. That missed our marks, but beat predicting no change between like cases. Against 36 measured valence offsets at insulators, HSE06 was 0.73 eV off on average (36% of their size), mostly too low. That missed our marks, but beat predicting no change between like cases. HSE06's isotropic hyperfine couplings were a median of 22% from 9 measured ones. That missed our marks, but beat predicting no change between like cases. On amorphous Al₂O₃ on bixbyite In₂O₃(001): The disorder of so small a cell leaves a built-in field of about 0.5 V/nm in the film, in HSE06, which shifts its levels with depth."], "members": [{"member": "at a depth of 0.0 Å (O172, which was bonded to two In and one Al)", "note": "At mid-gap HSE06 has the charge +2 when bare, and +5 with the passivant. In HSE06's charge +5 and +4 the passivated vacancy has moved or spread, by the test that the bare one has. Such a charge's energies and levels include that rearrangement. With the passivant: In HSE06 these atoms have left their sites in the clean stack, by up to 3.2 Å: in charge +5 and +4, N231, O203, O206 and O216; in charge +3, +2 and +1, O203 and O206. The energies and levels of such a charge include that rearrangement. With the passivant: In charge +4 the atoms ended in different forms in HSE06 and r²SCAN, so part of their difference is one of structure. With the passivant: In HSE06's charge +5, +4, +2 and +1 the stack has rebonded well beyond the defect, and an atom over 5 Å away has moved by over 1 Å. Its energy and levels include that rearrangement. With the passivant: r²SCAN's charge +4 is NO with another O on the vacant site, the moved form that the other functionals leave out and that HSE06 puts 1.26 eV lower (48% of the gap). So r²SCAN's levels and energies with that charge don't compare with theirs.", "r²SCAN": 0.88}, {"member": "at a depth of 2.4 Å (O100, which was bonded to four In)", "note": "At mid-gap HSE06 has the charge +2 when bare, and +5 with the passivant. In HSE06's charge +5 and +4 the passivated vacancy has moved or spread, by the test that the bare one has. Such a charge's energies and levels include that rearrangement. With the passivant: In HSE06 these atoms have left their sites in the clean stack, by up to 2.9 Å: in charge +5, N231, O117 and O206; in charge +4, N231 and O117; in charge +3 and +2, N231. The energies and levels of such a charge include that rearrangement. ", "HISS": 2.78, "r²SCAN": 2.92}, {"member": "at a depth of 4.7 Å (O83, which was bonded to four In)", "note": "At mid-gap HSE06 has the charge +2 when bare, and +4 with the passivant. In HSE06's charge +5 the passivant has left the vacancy's neighbours, and bonds only to O88 and O68. The vacancy has itself moved or spread, so that charge's energies and levels include a rearrangement, which the bare defect's may lack. With the passivant: In HSE06 these atoms have left their sites in the clean stack, by up to 3.3 Å: in charge +5 and +4, O86. The energies and levels of such a charge include that rearrangement. With the passivant: In charge +3 and +2 the atoms ended in different forms in HSE06 and r²SCAN, so part of their difference is one of structure. ", "HSE06": 3.0, "HISS": 2.91, "r²SCAN": 2.82}, {"member": "at a depth of 7.3 Å (O53, which was bonded to four In)", "note": "At mid-gap HSE06 has the charge +2 when bare, and +2 with the passivant. With the passivant: In r²SCAN the search found a lower electronic state for charge +5, whose energy is given without a relaxation of its own. With the passivant: In HSE06 these atoms have left their sites in the clean stack, by up to 2.9 Å: in charge +5, +4 and +3, O75. The energies and levels of such a charge include that rearrangement. With the passivant: In HSE06 the far atoms' potential fits the model of charge +5 and +4 poorly, so its correction is less sure. "}]}, {"quantity": "the level +5/+4 with the passivant, in eV over the valence edge of bixbyite In₂O₃"}, {"quantity": "the level +5/+2 with the passivant, in eV over the valence edge of bixbyite In₂O₃"}, {"quantity": "the level +4/+3 with the passivant, in eV over the valence edge of bixbyite In₂O₃"}, {"quantity": "the level +4/0 with the passivant, in eV over the valence edge of bixbyite In₂O₃"}, {"quantity": "the level +3/+2 with the passivant, in eV over the valence edge of bixbyite In₂O₃"}, {"quantity": "the level +2/+1 with the passivant, in eV over the valence edge of bixbyite In₂O₃"}, {"quantity": "the level +2/0 with the passivant, in eV over the valence edge of bixbyite In₂O₃"}, {"quantity": "the level +1/0 with the passivant, in eV over the valence edge of bixbyite In₂O₃"}, {"quantity": "the level 0/−1 with the passivant, in eV over the valence edge of bixbyite In₂O₃"}, {"quantity": "the level +4/+2 with the passivant, in eV over the valence edge of bixbyite In₂O₃"}]}